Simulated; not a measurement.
{"fragment": "AlH3(N(CH3)3)", "formula": "AlC3H12N", "covered_by": "Cl*, 6 in the cell, or 5.9 a nm²", "face": "RhAl(110)", "about": "Part of a network of reactions for the thermal atomic layer deposition of RhAl on itself. The slab was cut from the crystal at rev-vdW-DF2's lattice (a = 2.990 Å), and is 6.4 Å thick, with its lowest 50% of atoms held and Al and Rh outermost. In rev-vdW-DF2 it had the lowest surface energy of 8 endings of 5 low-index faces that aren't polar, each in its smallest cell, at chemical potentials midway between those of the film's equilibria with its two neighbouring solids. In rev-vdW-DF2's tests of this slab with Cl, CO and an adatom, a finer k-mesh than the energies' moved an energy of adsorption by up to 0.04 eV (2.3%), a wider cell (where the site was the same) by 0.009 eV (0.5%), and more held layers by 0.06 eV (3.7%), where the percentages are of those energies' mean size.", "method": "Plane-wave PAW DFT in our DFT code. rev-vdW-DF2 made the structures and vibrations, from starts that learned potentials proposed, and r²SCAN+rVV10, optB88-vdW and RPBE are single points on those structures. optB88-vdW is close kin to rev-vdW-DF2, so their agreement shows little. RPBE has no dispersion, so it binds large fragments too weakly, to the slab and to each other. A star marks what is adsorbed. Energies are electronic, with no zero-point energy unless they say so. PET-MAD ran with D3 dispersion. The slab is Al32Rh32, with its lowest 32 atoms held, in a cell of 1.01 nm² by 25 Å, with a dipole correction. Its k-mesh is 2×2 shifted for structures and 3×3 for energies, which are extrapolated from a Gaussian smearing of 0.2 eV. Each energy had a search for lower electronic states. rev-vdW-DF2's also tested for a magnet, and the other methods have spin only where it found one. In a bond or a structure the slab's atoms are marked (s) and the layer's (l), and z is from the slab's highest atom under the layer alone. Atoms count as bonded within 1.22 times the sum of their covalent radii plus 0.1 Å, and hollows of different stacking aren't told apart. Wavenumbers are with the slab held still, so by the reduced mass the stretch of a bond to one of its atoms is too low, by up to about half where that atom is much the lighter. The layer is held still too, so the stretch of a heavy atom's bond to one of its light atoms can be several times too low. The layer's copies are spectators, and whatever the equation names is added to them. Every structure has that same count, which stay whole on the slab but are arranged anew, and its energy is taken against the layer alone, as its own search arranged it, which needn't be the lowest way. What is added can squeeze the spectators into the rest of a small cell, which can cost more than on a wide face at this coverage. Only a metal atom that is added, bare or in a complex, may bond to spectators, and not if one of its ligands is their like. Any other bond to one counts as another species, and so as another step. Whether such a layer would form, or last at a process's temperature, isn't tested here.", "the_layer_alone_in_rev-vdW-DF2": {"copies_by_their_bonds": {"Cl to 1 Al and 1 Rh": 4, "Cl to 1 Al and 2 Rh": 2}}, "known_errors": ["Against 9 binding energies of H, O and small molecules on Ru, Rh and Ir, derived from measurements, the mean absolute error was 0.33 eV (29% of the mean size) in rev-vdW-DF2, 0.49 (43%) in r²SCAN+rVV10, 0.33 (29%) in optB88-vdW and 0.29 (25%) in RPBE. In rev-vdW-DF2, all of them were too strong. RPBE's error is mostly that of NH₃ and two alkanes, which it binds too weakly or not at all. In rev-vdW-DF2, 7 differences between them of over 0.2 eV (0.61 on average) were 25% off, and 100% had the right sign. So rev-vdW-DF2 missed our pass mark (0.2 eV and 25%, with differences under 50% off and 85% right in sign). Trends between faces are barely tested. No measured case had a halogen, a precursor or a large ligand, or was on Mo or a compound.", "In all 26 whole reactions that were checked against tabulated enthalpies (of metal halides, carbonyls and RuO₄), all four methods put the way from the gaseous precursor to the film too far uphill, by a mean 1.6 to 1.9 eV a molecule (47% to 57% of the mean size). Their spread doesn't show this error, and how it's shared among the steps is unknown.", "That check is of clean faces. Among spectators only two values were checked, water's binding among O on Ru and CO's barrier to burning among O on Rh (with 0.44 of a layer, against the measured 0.5), and the mean absolute error was 0.18 eV (20% of the mean size) in rev-vdW-DF2, 0.33 (37%) in r²SCAN+rVV10, 0.18 (21%) in optB88-vdW and 0.27 (30%) in RPBE. These are too few for a pass.", "A lower arrangement may exist. A fragment that is no step's reactant has seldom had such a start.", "Of 161 random states and tops on covered faces, a search twice as long from another seed found one lower by over 0.1 eV for 29 (18%), by 1.12 eV at most, and only a higher one for 25. It found one for 1 of the 2 that had none.", "In 14 random cases with no spin in the narrower cells, VASP's r²SCAN+rVV10 gave the saddles' heights over their two ends within 0.008 eV of this program's on average (1.0% of their mean size), and 0.04 eV at worst."], "search": "The learned potential PET-MAD relaxed 56 starts, and then 32 changes to the lowest. The starts brought the free molecule down onto the layer or into a hole in it, or took its poses from the clean face, so a lower form may lie behind a barrier. Another learned potential relaxed the lowest again. DFT relaxed 5 of the proposed structures.", "reaction": "AlH3(N(CH3)3)(g) → AlH3(N(CH3)3)*", "its_energy_eV": {"covered": {"rev-vdW-DF2": -2.84, "r²SCAN+rVV10": -3.19, "optB88-vdW": -2.84, "RPBE": -1.59, "range": "1.60 eV, 61% of their mean size (0.35 eV without RPBE)", "signs": "agree"}, "clean": {"rev-vdW-DF2": -3.18, "r²SCAN+rVV10": -3.62, "optB88-vdW": -3.03, "RPBE": -2.24}}, "rise_from_the_clean_face_eV": {"rev-vdW-DF2": 0.34, "r²SCAN+rVV10": 0.43, "optB88-vdW": 0.19, "RPBE": 0.64, "range": "0.45 eV, 112% of their mean size (0.24 eV without RPBE)", "signs": "agree"}, "entrance": "PET-MAD pressed the molecule through the layer onto the slab and lifted it off in several ways, and DFT relaxed only the highest point of the lowest one or two, with the height of its centre held and springs that keep its bonds from stretching far, which can raise it. A point whose layer then moved by over 0.8 Å is passed over, so the easiest way in may be lower. It lay 2.0 Å from the slab, and at -0.68 eV against the free molecule in rev-vdW-DF2. So no clear barrier over the gas was seen, but the potential may hide one further in. In rev-vdW-DF2 it takes 0.6 eV/Å to hold it there, so it's on a steep slope, and the top lies elsewhere. The layer moved by up to 0.6 Å in that relaxation, so a point further in may lie higher.", "in_rev-vdW-DF2": {"bonded": "Al to 2 Al and 2 Rh; H to 1 Al; H to 1 Rh (×2)", "bonded_on_the_clean_face": "Al to 1 Al and 2 Rh; H to 1 Rh (×2)", "bonds_to_the_slab_Å": {"Al1–Rh(s)": [2.48, 2.5], "Al1–Al(s)": [2.59, 3.17], "H15–Al(s)": [1.83], "H16–Rh(s)": [1.67], "H17–Rh(s)": [1.68]}, "own_bonds_Å": {"Al1–N6": 2.0, "C2–N6": 1.5, "N6–C7": 1.5, "N6–C11": 1.5, "Al1–H15": 1.68, "Al1–H16": 1.86, "Al1–H17": 1.82}, "bader_charge_e": 0.62, "bader_charges_e": {"Al1": 2.21, "C2": 0.26, "N6": -1.16, "C7": 0.26, "C11": 0.27}, "work_function_eV": {"the_layer_alone": 5.65, "with_it": 4.02}, "wavenumbers_cm-1": "61 72 86 150 172 175 259 274 281 311 315 318 370 391 408 416 549 692 798 899 957 963 989 1039 1089 1090 1132 1219 1221 1230 1396 1397 1428 1435 1436 1438 1458 1459 1468 1489 1639 1698 2935 2938 2943 3019 3020 3022 3046 3048 3049", "to_the_nearest_spectators_Å": ["H17–Cl(l) 3.07", "H14–Cl(l) 3.36", "H16–Cl(l) 3.58"], "structure_Å": "Al1 0.00 0.00 1.73; C2 -0.87 0.59 4.38; H3 -1.86 0.24 4.05; H4 -0.78 0.47 5.47; H5 -0.75 1.64 4.10; N6 0.19 -0.23 3.71; C7 1.53 0.25 4.16; H8 1.65 1.31 3.89; H9 2.31 -0.35 3.68; H10 1.60 0.14 5.26; C11 0.01 -1.66 4.10; H12 -0.99 -2.01 3.79; H13 0.10 -1.75 5.19; H14 0.77 -2.28 3.61; H15 -1.37 0.98 1.69; H16 -0.68 -1.71 1.46; H17 1.51 0.99 1.46; Al(s) -1.42 1.09 -0.14; Al(s) 2.13 -1.46 -0.11; Rh(s) -0.46 -1.50 -0.19; Rh(s) 1.26 0.96 -0.21; Cl(l) 4.15 2.51 1.83; Cl(l) 0.52 -5.17 1.91; Cl(l) -3.53 -3.82 1.90"}, "doubts": ["Some of these results are doubtful; see the notes after them."], "notes_on_the_results": {"doubts": ["On PET-MAD 16 of 112 starts of AlH3(N(CH3)3)* on the clean face broke up, so it may split as it lands. Its state is only the lowest that stayed whole."]}, "run_times": ["a search for a fragment's layers with the learned potential PET-MAD (80 atoms): 2,173 s on 16 vCPUs (AMD EPYC).", "anneals by molecular dynamics, and relaxations with a learned potential, and not DFT (70 atoms): 98 s on one shared H100.", "relaxations with a learned potential, and not DFT, 2 runs (70 to 87 atoms): 1 s each on one shared H100.", "rev-vdW-DF2 relaxation of a slab in our DFT code, 10 runs (70 to 87 atoms): 57 to 200 s each on 16 vCPUs (AMD EPYC, Intel Xeon).", "rev-vdW-DF2 single point on a slab in our DFT code, with a search for lower electronic states, 7 runs (70 to 87 atoms): 25 to 243 s each on 16 vCPUs (AMD EPYC, Intel Xeon).", "a search for a fragment's poses with the learned potential PET-MAD (81 atoms): 670 s on 16 vCPUs (AMD EPYC).", "a search for a fragment's poses among spectators with the learned potential PET-MAD (87 atoms): 676 s on 16 vCPUs (AMD EPYC).", "r²SCAN+rVV10 single point on a slab in our DFT code, with a search for lower electronic states, 4 runs (70 to 87 atoms): 104 to 151 s each on 16 vCPUs (AMD EPYC, Intel Xeon).", "optB88-vdW single point on a slab in our DFT code, with a search for lower electronic states, 4 runs (70 to 87 atoms): 39 to 54 s each on 16 vCPUs (AMD EPYC, Intel Xeon).", "RPBE single point on a slab in our DFT code, with a search for lower electronic states, 4 runs (70 to 87 atoms): 25 to 68 s each on 16 vCPUs (AMD EPYC, Intel Xeon).", "rev-vdW-DF2 force constants of an adsorbate by finite differences in our DFT code, 3 runs (87 atoms): 280 to 544 s each on 16 vCPUs (AMD EPYC, Intel Xeon).", "rev-vdW-DF2 relaxation with a molecule's height held in our DFT code, with the learned potential PET-MAD choosing the steps (87 atoms): 67 s on 16 vCPUs (AMD EPYC)."]}